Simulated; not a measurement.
{"material": "amorphous Al₆₂B₂₀Si₁₁Ca₇ oxide", "nominal_atomic_percent": {"Al": 24.6, "B": 7.94, "Ca": 2.78, "O": 60.32, "Si": 4.37}, "how_its_cells_were_made": "The learned potential PET-MAD-S 1.6 cooled 6 melts of about 98 atoms (starting temperature 3500 to 4000 K) at 97 to 110 K/ps, with its pressure corrected to DFT's, to 45% of their starting temperature, and then to 300 K in a few ps. VASP, in r²SCAN+rVV10 without spin, then relaxed each glass's atoms and volume at 0 K. Springs kept the hot anions from pairing. So fast a quench leaves more disorder than a real glass has, and the composition may really crystallise or unmix.", "cell": "Number 1 of 6. One cell's values scatter about the glass's.", "atoms_in_the_cell": {"Al": 24, "B": 8, "Ca": 3, "O": 59, "Si": 4}, "structure": {"method": "A learned potential's quench, last relaxed in r²SCAN+rVV10 by our DFT code.", "cubic_cell_side_angstrom": 10.444, "positions_angstrom": {"Al": [[7.29, 5.92, 1.59], [8.71, 0.2, 9.61], [4.45, 3.86, 8.0], [9.42, 8.36, 2.48], [5.36, 0.25, 4.69], [6.0, 5.36, 9.79], [5.94, 3.81, 2.05], [2.34, 10.15, 6.25], [3.86, 6.42, 7.64], [9.07, 3.8, 5.22], [7.07, 0.03, 1.89], [2.72, 2.32, 4.53], [2.46, 5.15, 3.02], [8.15, 1.35, 6.21], [8.25, 6.11, 4.05], [4.82, 2.17, 10.05], [1.72, 5.0, 5.89], [9.4, 5.59, 9.86], [6.95, 8.03, 8.76], [9.51, 4.01, 2.15], [1.9, 1.91, 9.12], [6.63, 5.83, 6.63], [1.43, 7.67, 4.03], [4.37, 1.17, 2.3]], "B": [[4.76, 9.22, 7.14], [4.69, 9.63, 0.64], [9.52, 8.24, 10.15], [5.39, 2.34, 5.81], [3.06, 9.28, 3.62], [6.42, 0.31, 8.31], [0.84, 10.14, 8.1], [4.3, 7.53, 9.88]], "Ca": [[9.86, 7.37, 6.89], [10.32, 0.69, 3.95], [1.77, 7.43, 0.85]], "O": [[8.31, 8.8, 9.63], [9.45, 4.78, 3.77], [2.33, 4.06, 4.51], [5.35, 4.08, 3.67], [4.38, 1.93, 4.96], [0.22, 4.06, 6.18], [8.7, 2.83, 7.1], [5.35, 3.38, 6.61], [1.22, 6.62, 5.55], [3.38, 6.64, 9.4], [4.23, 10.24, 6.41], [10.32, 10.38, 9.01], [4.11, 8.07, 7.3], [7.76, 0.58, 8.12], [2.98, 4.96, 7.19], [7.87, 5.1, 5.61], [8.68, 10.17, 5.63], [6.05, 0.93, 3.03], [0.22, 2.64, 2.44], [5.4, 5.53, 8.0], [0.11, 8.8, 3.68], [10.04, 8.71, 0.87], [1.26, 6.38, 2.81], [10.1, 4.76, 0.71], [3.47, 2.66, 8.9], [5.61, 3.67, 9.43], [6.39, 1.38, 5.82], [2.03, 0.43, 8.1], [5.95, 9.37, 1.06], [4.12, 0.42, 0.71], [1.7, 1.79, 0.38], [3.82, 6.17, 3.39], [2.52, 8.62, 2.61], [8.84, 2.16, 4.73], [3.85, 8.64, 0.08], [8.48, 7.64, 4.92], [0.87, 9.26, 7.05], [8.65, 6.82, 2.29], [7.7, 4.1, 1.93], [0.57, 2.79, 8.5], [4.02, 10.23, 3.53], [10.13, 7.22, 9.51], [6.59, 6.27, 3.33], [8.12, 0.72, 0.68], [7.53, 7.07, 7.49], [2.72, 1.88, 2.79], [6.0, 9.42, 7.87], [6.28, 9.22, 4.92], [5.65, 7.31, 9.71], [4.99, 2.57, 1.32], [5.27, 6.11, 5.57], [5.64, 5.33, 1.09], [1.74, 1.13, 5.34], [5.57, 0.97, 9.03], [2.37, 4.13, 1.62], [2.53, 8.94, 4.88], [7.69, 5.94, 10.2], [8.14, 9.53, 3.05], [9.58, 5.03, 8.25]], "Si": [[5.2, 5.66, 4.02], [7.85, 9.12, 4.71], [10.01, 3.61, 7.65], [1.69, 2.67, 1.69]]}}, "density": {"method": "The volume that VASP's r²SCAN+rVV10 gave after the learned potential's quench.", "known_error": "It was 4% from the measured density (root mean square) in 45 oxide glasses and dense films.", "g_per_cm3": 2.78}, "thermal_conductivity": {"method": "Calculated by the harmonic theory of Allen and Feldman, in r²SCAN+rVV10 without spin, by our plane-wave PAW DFT code. That relaxed the cell's atoms again at its volume, to 0.003 eV/Å, and found its force constants by perturbation theory, at 500 eV and Γ. They were interpolated to 4×4×4 wavevectors, with the long-ranged forces of the Born charges. A mode's diffusivity sums its couplings to the others by the heat flux, and we gave that sum's delta function a Gaussian's standard deviation of 1.6 meV, which is four spacings of the lower half of the modes. The modes have Bose–Einstein statistics, and the structure is frozen at every temperature. Anharmonicity, the long free paths of sound waves, any electrons' heat and a film's interfaces are left out.", "known_error": "It usually reads low, and it failed its check on films. For about 55 bulk oxide glasses at room temperature, it gave a median 0.8 of the measured value, and 0.65 to 1.1 for eight in ten. About a quarter of those were measured as diffusivities, which we multiplied by our own heat capacities. For 19 oxide and nitride films the median was 0.8 too, but that range was 0.5 to 1.6, and it predicted the changes between one laboratory's films no better than assuming none. In–Zn and In–Ga–Zn oxides read 0.45 to 0.75, and no oxide of Hf or Zr could be checked. Other temperatures are nearly unchecked, and the cold values can be much lower still, as Si₃N₄'s was at 100 K.", "at_300_k_w_per_m_k": 1.02, "along_x_y_and_z_at_300_k_w_per_m_k": [0.965, 1.02, 1.07], "by_temperature_w_per_m_k": {"100 K": 0.451, "150 K": 0.664, "200 K": 0.821, "250 K": 0.935, "300 K": 1.02, "400 K": 1.13, "500 K": 1.19, "600 K": 1.23}}, "dielectric_response": {"method": "Perturbation theory in r²SCAN+rVV10 by our DFT code, on a shifted 2×2×2 mesh, with the ions' part from the harmonic modes at Γ. One soft mode can dominate that part in a cell.", "known_error": "These weren't themselves checked against measurements. In 356 oxide cells both constants were a median 2% above those of a method in VASP, whose static constant erred by about 25% against measured oxides. That one was 1.6 to 1.8 times too high for five of nine films with much La or Zr, and only 0.4 to 0.6 of the four highest measured constants, those of Nb₂O₅, SrTa₂O₆, LaLuO₃ and a bismuth borate.", "electronic_dielectric_constant": 2.61, "static_dielectric_constant": 7.17, "mean_born_charges_e": {"Al": 2.73, "B": 2.13, "Ca": 2.42, "O": -1.73, "Si": 3.07}}, "run_times": ["r²SCAN+rVV10 relaxation, perturbation theory with a field and Allen–Feldman sums in our DFT code (98 atoms): 295 s on 16 vCPUs (AMD EPYC)."]}